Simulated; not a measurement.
{"formula": "La6Ru2N", "space_group": "P2_1/c", "property": "Bader charges", "method": {"name": "r²SCAN, with Bader's analysis of the density", "program": "our DFT code", "known_error": "In our tests on over 100 crystals, our DFT code's and VASP's mean charges of an element differed by 0.01 e in the median, and by about 0.3 e at most, in perchlorates, where our DFT code's match a calculation with all the electrons."}, "notes": ["Sites are numbered by element in the order of the structure's list, and are given only where an element's atoms differ by 0.05 e or more.", "A Bader charge is not an oxidation state: in a salt it's usually smaller, and in an alloy it also counts how the atoms share the space.", "Our own script averages the atoms' charges, and gives any maximum of the density on a bond between two like atoms of a non-metal or metalloid to those atoms.", "Electrons between the atoms, as in an electride, count as an atom's unless the density has a maximum there."], "values": {"mean_charges_e": {"La": 1.01, "Ru": -2.05, "N": -1.77}, "charges_of_unlike_sites_e": {"La1": 1.05, "La2": 1.07, "La3": 0.92}, "mean_basin_volumes_Å3": {"La": 27.2, "Ru": 33.0, "N": 15.1}, "electrons_outside_the_atoms_per_formula_unit": 0.21}, "structure": {"cell": {"a": 6.841, "b": 7.256, "c": 12.008, "beta": 124.03}, "sites": [["La", "4e", 0.0992, 0.1893, 0.4335], ["La", "4e", 0.2551, 0.6644, 0.4402], ["La", "4e", 0.3595, 0.0717, 0.2433], ["Ru", "4e", 0.2294, 0.1039, 0.7578], ["N", "2a", 0, 0, 0]], "relaxed_in": "r²SCAN", "starting_structure": "a calculated one from the Alexandria database"}, "ground_state": {"method": "r²SCAN", "program": "our DFT code", "energy_above_hull_meV_per_atom": 25, "magnetic_order": "none"}, "notes_on_the_results": {"notes": ["The density has maxima away from the nuclei, whose 0.21 electrons per formula unit belong to no atom."]}, "run_times": {"this_property": ["Our DFT code, r²SCAN single point with Bader charges (18 atoms, 200 k-points): 34 s on 16 vCPUs (AMD EPYC)."]}}